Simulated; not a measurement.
{"material": "amorphous Hf₄₉Ti₂₆Al₁₈Sc₇ oxide", "family": "amorphous high-κ oxides", "design": {"base": "Hf", "second": "Al", "second_percent": 18, "third": "Ti", "third_percent": 26, "fourth": "Sc", "fourth_percent": 7, "nitrogen": 0}, "nominal_atomic_percent": {"Al": 6.26, "Hf": 17.04, "O": 65.22, "Sc": 2.43, "Ti": 9.04}, "method": "One cell of this glass, which learned potentials quenched from the melt and DFT then relaxed. One cell's values scatter about the glass's. Springs kept the hot anions from pairing. So fast a quench leaves more disorder than a real glass has, and the composition may really crystallise or unmix. VASP then calculated the cells in r²SCAN+rVV10 at one k-point, without spin. A cell counts as relaxed if no force is over 0.15 eV/Å. A learned potential proposes how the ions follow a strain or a field, and directions in which it slides are pinned. That can leave one cell's modulus a fifth too high. The moduli are Voigt's averages, an upper bound. Neighbours are counted within 1.32 times the cation's usual distance to its three nearest anions, and their means are over the cations. The mean bond length averages each kind of bond's median. The formation energy is from the elements' crystals and molecules, whose runs had their own cutoff and k-meshes, with no correction. The electrons' responses are plain r²SCAN's. The spectrum is of independent electrons on a finer mesh, with the empty bands raised by HSE06's shift. Tauc's line is fitted where α is 30,000 to 200,000 per cm, and no gap is given where it ends well below the cells' lowest transitions. The index is at 633 nm, from ε∞ in a finite field, with that spectrum's dispersion.", "check_against_measurements": {"summary": "Against measurements on dense films and bulk glasses of oxides and oxynitrides, this method's mean error, and its root-mean-square error in a change, were: density 1% low and 5% (45 cases); Young's modulus 18% low and 21% (29 cases); index 1% high and 3% (34 cases); dielectric constant κ 3% low and 37% (76 cases); Tauc gap 13% low and 23% (31 cases, and 1 with no value). Over amorphous materials of all sorts, they were 1% high and 2% for 50 bond lengths, and 1% high and 13% for 53 coordination numbers. No formation energy or thermal conductivity was compared.", "properties": {"density": {"bar": "met", "least_change_taken_as_resolved": "12%"}, "Young's modulus": {"bar": "missed, with an error in a change of 21% (23% among films), against a bar of 11% and 64% for predicting no change", "least_change_taken_as_resolved": "26%"}, "refractive index": {"bar": "missed, with an error in a change of 4.1% among films, against a bar of 3.5% and 19% for predicting no change", "least_change_taken_as_resolved": "7%"}, "dielectric constant κ": {"bar": "missed, with an error in a change of 37% (45% among films), against a bar of 15% and 90% for predicting no change", "least_change_taken_as_resolved": "57%"}, "Tauc gap": {"bar": "missed, with an error in a change of 23%, against a bar of 9% and 39% for predicting no change", "least_change_taken_as_resolved": "26%"}, "mean bond length": {"bar": "missed, with an error in a change of 2.7% among films, against a bar of 2% and 22% for predicting no change", "least_change_taken_as_resolved": "4%"}, "mean coordination number": {"bar": "missed, with an error in a change of 13% (15% among films), against a bar of 10% and 69% for predicting no change", "least_change_taken_as_resolved": "17%"}}}, "atoms_in_the_cell": {"Al": 6, "Hf": 17, "O": 64, "Sc": 2, "Ti": 9}, "density_g_per_cm3": 7.018, "youngs_modulus_gpa": 164.737, "mean_coordination": 6.176, "mean_bond_length_angstrom": 2.028, "formation_energy_ev_per_atom": -3.559, "static_dielectric_constant": 19.62, "refractive_index": 2.13, "tauc_gap_ev": 4.284, "bulk_modulus_gpa": 154.614, "shear_modulus_gpa": 62.286, "electronic_dielectric_constant": 4.374, "hse06_gap_between_levels_at_gamma_ev": 3.996, "failures": [], "structure_from_the_learned_potential": {"cubic_cell_side_angstrom": 10.404, "positions_angstrom": {"Al": [[4.171, 3.489, 4.563], [3.607, 6.863, 7.55], [6.333, 7.892, 9.113], [7.348, 7.098, 1.004], [1.006, 8.536, 1.981], [0.869, 6.965, 8.435]], "Hf": [[1.511, 3.941, 7.072], [5.914, 9.645, 1.705], [5.362, 4.989, 9.849], [3.717, 2.179, 9.532], [8.978, 3.681, 5.768], [0.844, 0.479, 4.856], [3.225, 8.56, 4.536], [0.163, 5.534, 1.173], [8.729, 5.245, 8.746], [8.933, 10.127, 10.197], [0.367, 2.547, 10.386], [6.663, 2.067, 0.084], [7.413, 4.642, 2.683], [1.659, 9.731, 9.546], [3.039, 0.716, 2.18], [9.344, 1.186, 7.534], [1.238, 3.681, 3.712]], "O": [[10.121, 7.857, 3.044], [9.53, 0.079, 3.675], [10.156, 10.095, 6.353], [4.718, 6.707, 8.935], [3.194, 8.365, 6.691], [2.104, 5.822, 7.595], [4.929, 3.236, 0.427], [1.906, 3.085, 8.888], [5.141, 1.144, 6.3], [8.452, 9.921, 8.211], [0.305, 0.825, 9.098], [8.441, 1.667, 9.467], [0.299, 8.658, 8.315], [9.327, 2.829, 3.781], [2.641, 3.379, 5.54], [9.525, 4.11, 10.313], [1.614, 1.729, 3.334], [6.947, 3.727, 9.173], [9.781, 6.495, 7.462], [9.844, 3.707, 7.729], [6.087, 5.726, 1.556], [7.207, 8.244, 2.407], [1.863, 7.117, 4.785], [3.097, 4.419, 3.346], [7.448, 4.766, 6.952], [4.438, 9.871, 3.109], [1.091, 3.736, 1.513], [4.48, 3.81, 8.336], [7.464, 0.387, 1.07], [2.237, 1.479, 0.466], [3.751, 5.517, 0.731], [6.83, 7.109, 4.862], [2.392, 7.815, 9.137], [5.537, 4.708, 3.764], [1.611, 6.977, 1.385], [7.677, 9.403, 5.807], [5.445, 9.061, 7.93], [9.783, 1.387, 1.329], [8.577, 5.943, 1.648], [7.996, 4.923, 4.541], [1.814, 9.55, 3.273], [7.449, 7.564, 7.651], [7.382, 2.854, 1.89], [5.598, 1.566, 8.758], [7.792, 8.461, 10.24], [5.4, 3.642, 5.885], [0.363, 4.746, 5.46], [10.304, 6.341, 9.762], [3.137, 0.368, 8.488], [6.9, 0.503, 3.547], [0.256, 2.149, 5.984], [4.931, 6.389, 6.368], [0.146, 5.305, 3.185], [2.711, 0.014, 5.471], [5.402, 8.246, 0.371], [3.999, 7.261, 2.983], [4.824, 0.809, 0.838], [4.356, 1.941, 3.656], [0.185, 9.313, 0.611], [7.095, 6.203, 9.751], [7.805, 2.176, 6.608], [2.7, 9.369, 0.928], [5.043, 9.26, 5.322], [9.439, 7.707, 5.398]], "Sc": [[3.434, 7.485, 0.386], [8.404, 8.737, 3.963]], "Ti": [[5.366, 0.623, 4.515], [0.208, 6.663, 4.471], [8.656, 1.439, 2.756], [6.082, 2.9, 7.472], [4.307, 5.601, 2.492], [6.411, 8.255, 6.236], [6.28, 5.432, 5.576], [4.133, 10.038, 7.067], [9.189, 8.433, 7.141]]}}, "structure_relaxed_by_dft": {"cubic_cell_side_angstrom": 10.391, "positions_angstrom": {"Al": [[4.17, 3.517, 4.541], [3.606, 6.844, 7.51], [6.311, 7.884, 9.087], [7.319, 7.099, 0.992], [1.017, 8.517, 1.988], [0.871, 6.975, 8.441]], "Hf": [[1.517, 3.929, 7.078], [5.888, 9.646, 1.705], [5.357, 4.973, 9.804], [3.709, 2.156, 9.549], [8.976, 3.692, 5.765], [0.842, 0.47, 4.855], [3.238, 8.549, 4.53], [0.146, 5.53, 1.198], [8.728, 5.229, 8.744], [8.924, 10.102, 10.17], [0.366, 2.558, 10.379], [6.669, 2.063, 0.081], [7.359, 4.647, 2.648], [1.657, 9.744, 9.569], [3.024, 0.711, 2.193], [9.34, 1.193, 7.521], [1.232, 3.664, 3.713]], "O": [[10.117, 7.819, 3.033], [9.517, 0.054, 3.667], [10.149, 10.068, 6.344], [4.72, 6.7, 8.891], [3.195, 8.358, 6.68], [2.097, 5.823, 7.592], [4.932, 3.239, 0.424], [1.902, 3.085, 8.907], [5.135, 1.17, 6.311], [8.434, 9.914, 8.185], [0.297, 0.831, 9.089], [8.425, 1.652, 9.439], [0.268, 8.672, 8.36], [9.358, 2.786, 3.802], [2.648, 3.397, 5.528], [9.485, 4.099, 10.34], [1.622, 1.718, 3.341], [6.935, 3.711, 9.126], [9.768, 6.511, 7.472], [9.845, 3.7, 7.739], [6.052, 5.731, 1.52], [7.189, 8.248, 2.393], [1.893, 7.086, 4.764], [3.078, 4.425, 3.328], [7.495, 4.829, 6.924], [4.428, 9.87, 3.129], [1.09, 3.73, 1.53], [4.465, 3.769, 8.302], [7.447, 0.377, 1.055], [2.213, 1.442, 0.468], [3.732, 5.506, 0.695], [6.845, 7.101, 4.845], [2.381, 7.83, 9.131], [5.504, 4.715, 3.736], [1.613, 6.954, 1.395], [7.682, 9.398, 5.774], [5.439, 9.065, 7.924], [9.762, 1.378, 1.318], [8.543, 5.952, 1.654], [7.955, 4.862, 4.506], [1.806, 9.525, 3.294], [7.428, 7.566, 7.63], [7.392, 2.858, 1.875], [5.577, 1.532, 8.766], [7.79, 8.438, 10.208], [5.426, 3.633, 5.847], [0.364, 4.74, 5.476], [10.315, 6.295, 9.751], [3.129, 0.368, 8.491], [6.88, 0.549, 3.533], [0.278, 2.149, 6.003], [4.91, 6.375, 6.318], [0.109, 5.271, 3.205], [2.715, 0.019, 5.477], [5.4, 8.24, 0.36], [3.985, 7.275, 2.937], [4.802, 0.816, 0.841], [4.349, 1.955, 3.648], [0.187, 9.313, 0.64], [7.089, 6.185, 9.726], [7.795, 2.199, 6.617], [2.7, 9.344, 0.963], [5.049, 9.274, 5.324], [9.443, 7.673, 5.396]], "Sc": [[3.421, 7.479, 0.387], [8.412, 8.688, 3.947]], "Ti": [[5.36, 0.65, 4.512], [0.228, 6.638, 4.474], [8.657, 1.434, 2.757], [6.037, 2.819, 7.443], [4.267, 5.6, 2.46], [6.417, 8.255, 6.213], [6.302, 5.419, 5.572], [4.121, 10.029, 7.07], [9.184, 8.43, 7.141]]}}, "run_times": ["melt and quench on the learned potential PET-MAD-S 1.6 (with VASP's single points, to correct its pressure), 6 runs (98 to 103 atoms): 6,784 to 7,699 s each on 4 vCPUs (AMD EPYC).", "r²SCAN+rVV10 relaxation in VASP, 6 runs (98 to 103 atoms): 828 to 2,090 s each on 16 vCPUs (AMD EPYC, Intel Xeon).", "r²SCAN response to a field in VASP, 4 runs (98 to 103 atoms): 935 to 2,497 s each on 16 vCPUs (AMD EPYC, Intel Xeon).", "r²SCAN+rVV10 force constants in VASP, 4 runs (98 to 103 atoms): 772 to 1,124 s each on 16 vCPUs (AMD EPYC).", "r²SCAN+rVV10 elastic constants in VASP, 6 runs (98 to 103 atoms): 1,103 to 4,083 s each on 16 vCPUs (AMD EPYC, Intel Xeon).", "HSE06 levels in VASP, 4 runs (98 to 103 atoms): 168 to 290 s each on 16 vCPUs (AMD EPYC, Intel Xeon).", "r²SCAN optical spectrum in VASP, 4 runs (98 to 103 atoms): 540 to 622 s each on 16 vCPUs (AMD EPYC, Intel Xeon)."]}